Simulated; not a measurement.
{"formula": "Pd6PtSi", "space_group": "R-3", "property": "relaxed structure and formation energy", "method": {"name": "r²SCAN", "program": "dft", "known_error": "On alloys and other crystals with few anions or none in our tests, it missed measured formation enthalpies by 0.05 eV per atom and volumes by 1.5% on average. Its competing phases and elements may have used any of our builds. Put on one zero, their energies agreed within 0.13 meV per atom in nine of ten, but about one magnetic run in fifty ended in another state."}, "notes": ["A learned potential took the relaxation's first steps, and DFT finished it. No distortion of lower symmetry was looked for, except any that an order of spins or orbitals brings, so the crystal may be unstable against one.", "The values with spin–orbit coupling rest on a further run, with no atom moved. All the others leave it out.", "The hull is built from a list of measured and predicted phases of these elements, in the same method. Most of those were relaxed by a learned potential and then loosely by DFT, which in a few left the potential's cell as it was.", "In our tests the cohesive energies of 22 transition metals missed by 0.4 eV per atom on average, and a compound carries its elements' errors in proportion.", "The states at the Fermi level are averaged over about 0.1 eV.", "The formation energy is relative to fcc Pd (ferromagnetic in r²SCAN, unlike the real metal; the moments lower that metal by about 10 meV per Pd atom), fcc Pt and diamond Si.", "Our list of phases has no other structure of this formula, so none was compared."], "structure": {"cell": {"a": 7.397, "c": 7.704}, "sites": [["Pd", "18f", 0.0386, 0.2467, 0.6989], ["Pt", "3a", 0, 0, 0], ["Si", "3b", 0, 0, 0.5]], "relaxed_in": "r²SCAN", "before_relaxation": {"source": "a calculated one from the Alexandria database", "space_group": "R-3", "cell": {"a": 7.481, "c": 7.738}, "sites": [["Pd", "18f", 0.0379, 0.2475, 0.699], ["Pt", "3a", 0, 0, 0], ["Si", "3b", 0, 0, 0.5]]}}, "values": {"formation_energy_eV_per_atom": -0.241, "energy_above_hull_meV_per_atom": 81, "cohesive_energy_eV_per_atom": 4.61, "band_gap_eV": 0.0, "states_at_fermi_level_per_eV_per_atom": 0.53, "unenhanced_sommerfeld_coefficient_mJ_per_K2_per_mol_of_atoms": 1.24, "density_g_per_cm3": 11.76, "volume_Å3_per_atom": 15.21, "magnetic_order": "none", "formation_energy_with_spin_orbit_eV_per_atom": -0.238, "band_gap_with_spin_orbit_eV": 0.0, "states_at_fermi_level_with_spin_orbit_per_eV_per_atom": 0.53, "dimensions_of_bonding": 3, "is_polar": false, "nearest_neighbours_Å": {"Pd–Si": 2.29, "Pd–Pt": 2.77}, "neighbours": {"Pd": "1 Si at 2.29 Å, 8 Pd at 2.66 to 2.94 Å and 2 Pt at 2.77 and 2.88 Å", "Pt": "12 Pd (6 at 2.77 and 6 at 2.88 Å) [cuboctahedron]", "Si": "6 Pd at 2.29 Å [octahedron, angles 80 to 100°]"}, "shortest_distances_of_other_pairs_Å": {"Pt–Si": 3.85}, "lowest_mixture_of_other_formulas": [{"formula": "Pd9Si2", "space_group": "Pnma", "share_of_atoms": 0.688, "formation_energy_eV_per_atom": -0.451, "structure_is_from": "the Materials Project"}, {"formula": "Pd5Pt3", "space_group": "R-3m", "share_of_atoms": 0.25, "formation_energy_eV_per_atom": -0.035, "structure_is_from": "Alexandria"}, {"formula": "PdPt", "space_group": "R-3m", "share_of_atoms": 0.062, "formation_energy_eV_per_atom": -0.04, "structure_is_from": "the Materials Project"}], "energy_above_that_mixture_meV_per_atom": 81}, "notes_on_the_results": {"notes": ["No lower state came from starting with parallel or opposed spins."]}, "run_times": {"relaxation_and_ground_state": ["The learned potential PET-MAD, first guess at the structure, which DFT may not use (8 atoms): 26 s on 4 vCPUs (AMD EPYC).", "r²SCAN single point, 9 runs (8 atoms): from 13 s (324 k-points, light settings) to 34 s (896 k-points) on 4 vCPUs (Intel Xeon), summing to 3.0 min.", "r²SCAN single point, 3 runs (16 atoms, spin-polarised, light settings): from 7 s (162 k-points) to 32 s (216 k-points) on 16 vCPUs, summing to 54 s.", "r²SCAN relaxation (8 atoms, 320 k-points, 7 steps): 15 s on 16 vCPUs (Intel Xeon).", "r²SCAN single point with band energies (8 atoms, 432 k-points, bands at 342 k-points): 27 s on 16 vCPUs (AMD EPYC).", "r²SCAN single point with density of states (8 atoms, 160 k-points, 1,280-point k-mesh for the density of states): 14 s on 16 vCPUs (Intel Xeon).", "r²SCAN+SOC single point with density of states (8 atoms, 160 k-points, 1,280-point k-mesh for the density of states): 14 s on 16 vCPUs (AMD EPYC).", "Together these used 47 vCPU-minutes."]}}